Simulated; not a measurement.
{"formula": "SrY5", "space_group": "Cm", "property": "magnetic ground state among collinear orders", "method": {"name": "r²SCAN", "program": "dft", "known_error": "On metals with no moment on V to Ni or in an f shell in our tests, it told rightly whether a magnet has a net moment or is an antiferromagnet in 4 of 7, gave moments to 7 of 18 that have no magnetic order, and made weak magnets' moments several times too large. Its competing phases and elements may have used any of our builds. Put on one zero, their energies agreed within 0.13 meV per atom in nine of ten, but about one magnetic run in fifty ended in another state."}, "notes": ["The moments are spins alone, and a site's is that within a sphere whose radius is about 0.4 of its atom's shortest bond.", "A label such as Y1 counts that element's sites, in the structure's order.", "r²SCAN can give a metal moments that are too large, or that the real one lacks, and can choose the wrong order."], "caution": "Some of these results are doubtful; see the notes after them.", "structure": {"cell": {"a": 13.62, "b": 3.714, "c": 8.795, "beta": 104.27}, "sites": [["Sr", "2a", 0, 0, 0], ["Y", "2a", 0.0568, 0, 0.6035], ["Y", "2a", 0.3262, 0, 0.6579], ["Y", "2a", 0.3825, 0, 0.2889], ["Y", "2a", 0.6688, 0, 0.341], ["Y", "2a", 0.7272, 0, 0.9383]], "relaxed_in": "r²SCAN", "starting_structure": "a calculated one from the Alexandria database"}, "values": {"magnetic_order": "antiferromagnetic", "kind_of_order_is_decided_in_this_method": true, "net_moment_μB_per_formula_unit": 0.0, "site_moments_μB": {"Sr": [0.14, -0.14], "Y1": [0.32, -0.32], "Y2": [0.27, -0.27], "Y3": [0.35, -0.35], "Y4": [0.17, -0.17], "Y5": [0.29, -0.29]}, "list_of_orders": [{"order": "spins opposed in all of the Y2–Y3 pairs at 3.52 Å, none of the Y3–Y5 pairs at 3.74 Å and all of the Y1–Y2 pairs at 3.77 Å (0.3 μB on only 4/5 of the Y)", "energy_meV_per_magnetic_atom": -4.0}, {"order": "parallel spins (0.4 μB on only 4/5 of the Y)", "energy_meV_per_magnetic_atom": 0}, {"order": "spins opposed in none of the Y2–Y3 pairs at 3.52 Å, none of the Y3–Y4 pairs at 3.55 Å, all of the Y1–Y4 pairs at 3.60 Å, none of the Y3–Y5 pairs at 3.74 Å and none of the Y1–Y2 pairs at 3.77 Å", "energy_meV_per_magnetic_atom": 1.0}]}, "ground_state": {"method": "r²SCAN", "program": "dft", "energy_above_hull_meV_per_atom": 92}, "notes_on_the_results": {"notes": ["By their coarse meshes of k-points, the list's energies can be several meV off.", "Spins are opposed in all of the Y2–Y3 pairs at 3.51 Å and in none of the Y1–Y2 pairs at 3.58 Å.", "This is the lowest state found from 34 collinear starts. The list's distances and energies, per magnetic atom, are from rougher runs with fewer k-points, on the structure relaxed from parallel spins. The order that ends lowest has all of Y2–Y3 at 3.52 Å, all of Y3–Y4 at 3.55 Å, none of Y1–Y4 at 3.60 Å, none of Y3–Y5 at 3.74 Å and all of Y1–Y2 at 3.77 Å opposed. With the two compared states relaxed and with the full k-points, this state lies 5.5 meV per magnetic atom below parallel spins. The list leaves out further states, from +4.2 up. The atoms that count as magnetic here are 4/5 of the Y."]}}